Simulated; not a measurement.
{"formula": "Ti3Zn2Al2", "space_group": "Cmmm", "property": "orbital make-up of the electronic states", "method": {"name": "r²SCAN, with Löwdin's projections of the states", "program": "our DFT code", "known_error": "In our tests on 61 crystals, our DFT code and VASP agreed within 0.05 eV on a centre and 1 point on a share nine times in ten, but another choice of orbitals often changes a share by 10 to 60% of itself, and typically moves a centre by 0.1 eV, or by 0.3 for an early metal's d and 0.7 for a metal's p."}, "notes": ["Our DFT code projects the states on free atoms' orbitals, made orthogonal by Löwdin's method, and our own script averages over energy, so counts and shares are approximate.", "A shell's centre is the mean energy of the middle 80% of its filled states, over all its element's atoms, and its marks are the means around their 10% and 90% points. Its count includes its share of the bonds, so a formally empty shell has one too.", "In our tests against measurement (in arXiv:1505.05245 and arXiv:2007.11150), r²SCAN put the d states of Zn and Cd 1.6 to 3.2 eV too high.", "Energies are from the Fermi level, and states are counted down to −17 eV. A shell may have gaps between its marks, so its centre is a mean and needn't be a level. Weight in a distant band can pull a mark far out, and the centre too.", "Densities of states are of both spins, and are converged to about 5%, except beside narrow peaks and in dips. Those at the Fermi level are averaged over about 0.1 eV, so beside a steep edge they take in its tail.", "The rest of the states lies in shells that aren't named, such as most elements' outer s, or in no orbital, as between the atoms. Most metals' empty p shells aren't projected on, so their neighbours' counts and shares take in part of that weight.", "The remaining notes are on the crystal's structure and ground state.", "r²SCAN can give a metal moments that are too large, or that the real one lacks, and can choose the wrong order."], "caution": "The crystal's structure or ground state is in some doubt; see the notes after the results.", "values": {"filled_shells": {"Ti 3d": {"electrons_per_atom": 3.1, "centre_eV": -1.51, "lower_mark_eV": -4.2, "upper_mark_eV": -0.3}, "Zn 3d": {"electrons_per_atom": 9.9, "centre_eV": -7.47, "lower_mark_eV": -7.9, "upper_mark_eV": -6.9}, "Al 3p": {"electrons_per_atom": 2.6, "centre_eV": -3.08, "lower_mark_eV": -6.7, "upper_mark_eV": -1.0}}, "states_at_the_fermi_level_per_eV_per_atom": 0.52, "mean_states_per_eV_per_atom_in_ranges_from_the_fermi_level": {"−1.5 to 0 eV": 0.71, "−0.3 to 0 eV": 0.51, "0 to 0.3 eV": 0.68, "0 to 1.5 eV": 0.76}, "shares_at_the_fermi_level_percent": {"Ti 3d": 81, "Al 3p": 6, "Zn 3d": 1, "the rest": 12}, "states_at_the_fermi_level_per_eV_per_atom_of_its_element": {"Ti 3d": 0.99, "Zn 3d": 0.017, "Al 3p": 0.11}}, "structure": {"cell": {"a": 4.156, "b": 18.433, "c": 2.841}, "sites": [["Ti", "2a", 0, 0, 0], ["Ti", "4i", 0, 0.1512, 0], ["Zn", "4j", 0, 0.2847, 0.5], ["Al", "4j", 0, 0.4241, 0.5]], "relaxed_in": "r²SCAN", "starting_structure": "a calculated one from the Alexandria database"}, "ground_state": {"method": "r²SCAN", "program": "our DFT code", "energy_above_hull_meV_per_atom": 13, "magnetic_order": "antiferromagnetic", "kind_of_order_is_decided_in_this_method": false}, "notes_on_the_results": {"notes": ["Within 1.5 eV of the Fermi level the density of states, per eV and atom and averaged over about 0.1 eV, is highest (1.06) at the upper end of that range. Within 1.5 eV of the Fermi level it is lowest (0.50) at −0.05 eV.", "The remaining notes are on the crystal's structure and ground state.", "The magnetic order is undecided, since the lowest states are too close to rank with confidence."]}, "run_times": {"this_property": ["Our DFT code, r²SCAN single point with density of states (14 atoms, 240 k-points, 1,288-point k-mesh for the density of states, spin-polarised): 68 s on 16 vCPUs (AMD EPYC)."]}}